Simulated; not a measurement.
{"formula": "Ca2Pd4As3", "space_group": "I-4m2", "property": "Bader charges", "method": {"name": "r²SCAN, with Bader's analysis of the density", "program": "our DFT code", "known_error": "In our tests on over 100 crystals, our DFT code's and VASP's mean charges of an element differed by 0.01 e in the median, and by about 0.3 e at most, in perchlorates, where our DFT code's match a calculation with all the electrons."}, "notes": ["Sites are numbered by element in the order of the structure's list, and are given only where an element's atoms differ by 0.05 e or more.", "A Bader charge is not an oxidation state: in a salt it's usually smaller, and in an alloy it also counts how the atoms share the space.", "Our own script averages the atoms' charges, and gives any maximum of the density on a bond between two like atoms of a non-metal or metalloid to those atoms.", "Electrons between the atoms, as in an electride, count as an atom's unless the density has a maximum there."], "structure": {"cell": {"a": 4.226, "c": 19.886}, "sites": [["Ca", "4e", 0, 0, 0.1278], ["Pd", "4e", 0, 0, 0.3049], ["Pd", "4f", 0, 0.5, 0.0006], ["As", "2c", 0, 0.5, 0.25], ["As", "4e", 0, 0, 0.426]], "relaxed_in": "r²SCAN", "starting_structure": "a calculated one, made by putting other elements into a structure from the Materials Project or the Crystallography Open Database and relaxing it with the learned potential PET-OMat"}, "values": {"mean_charges_e": {"Ca": 1.47, "Pd": -0.4, "As": -0.44}, "charges_of_unlike_sites_e": {"Pd1": -0.52, "Pd2": -0.29}, "mean_basin_volumes_Å3": {"Ca": 13.9, "Pd": 21.8, "As": 20.8}}, "ground_state": {"method": "r²SCAN", "program": "our DFT code", "energy_above_hull_meV_per_atom": 9, "magnetic_order": "none"}, "run_times": {"this_property": ["Our DFT code, r²SCAN single point with Bader charges (9 atoms, 576 k-points): 44 s on 4 vCPUs (AMD EPYC)."]}}